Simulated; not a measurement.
{"series": "The Σ19 (331)[1-10] symmetric tilt boundary in fcc crystals", "what_changes": "the crystal", "about": "These values are gathered from the members' own records, and the series may have further members that aren't given here. A pair of members is compared in the methods that have both. The methods disagree on it if two put it in opposite orders, each by more than any stated margin, and it's otherwise too close to tell if one is within that margin. Signs are counted likewise. A percentage is null where the mean size is within the margin. Agreement between methods doesn't show that they're right.", "quantities": [{"quantity": "the boundary's energy, in J/m²", "methods_and_checks": [{"for": ["Ag", "Al", "Au", "Cu", "Ir", "Rh"], "about": "DFT at 0 K in the DFT code, on the lowest form that a search with potentials found, but for any that was set aside. r²SCAN relaxed it, and PBEsol and RPBE are single points, scaled to their own bulk volumes. The parted faces keep the boundary's repeat, with no larger reconstruction, and may keep part of the boundary. This sort missed its lab check, of clean boundaries in metals. The median of three of our higher-energy boundaries stood for a polycrystal. The energies were measured hot, and ours are at 0 K. Works of separation are unchecked."}, {"for": ["Co", "Ni", "Pd", "Pt"], "about": "DFT at 0 K in the DFT code, on the lowest form that a search with potentials found, but for any that was set aside. The parted faces keep the boundary's repeat, with no larger reconstruction, and may keep part of the boundary. This sort missed its lab check, of clean boundaries in metals. The median of three of our higher-energy boundaries stood for a polycrystal. The energies were measured hot, and ours are at 0 K. Works of separation are unchecked."}], "members": [{"member": "Ag", "r²SCAN": 0.492, "PBEsol": 0.593, "RPBE": 0.389}, {"member": "Al", "r²SCAN": 0.6, "PBEsol": 0.537, "RPBE": 0.47}, {"member": "Au", "r²SCAN": 0.322, "PBEsol": 0.448, "RPBE": 0.261}, {"member": "Co"}, {"member": "Cu", "r²SCAN": 0.893, "PBEsol": 0.94, "RPBE": 0.73}, {"member": "Ir", "r²SCAN": 1.421, "PBEsol": 1.562, "RPBE": 1.303}, {"member": "Ni"}, {"member": "Pd"}, {"member": "Pt"}, {"member": "Rh", "r²SCAN": 1.284, "PBEsol": 1.444, "RPBE": 1.167}]}, {"quantity": "the work of separation, in J/m²", "methods_and_checks": [{"for": ["Ag", "Al", "Au", "Cu", "Ir", "Rh"], "about": "DFT at 0 K in the DFT code, on the lowest form that a search with potentials found, but for any that was set aside. r²SCAN relaxed it, and PBEsol and RPBE are single points, scaled to their own bulk volumes. The parted faces keep the boundary's repeat, with no larger reconstruction, and may keep part of the boundary. This sort missed its lab check, of clean boundaries in metals. The median of three of our higher-energy boundaries stood for a polycrystal. The energies were measured hot, and ours are at 0 K. Works of separation are unchecked."}, {"for": ["Co", "Ni", "Pd", "Pt"], "about": "DFT at 0 K in the DFT code, on the lowest form that a search with potentials found, but for any that was set aside. The parted faces keep the boundary's repeat, with no larger reconstruction, and may keep part of the boundary. This sort missed its lab check, of clean boundaries in metals. The median of three of our higher-energy boundaries stood for a polycrystal. The energies were measured hot, and ours are at 0 K. Works of separation are unchecked."}], "members": [{"member": "Ag", "r²SCAN": 1.61, "PBEsol": 1.74, "RPBE": 0.91}, {"member": "Al", "r²SCAN": 1.6, "PBEsol": 1.75, "RPBE": 1.32}, {"member": "Au", "r²SCAN": 1.68, "PBEsol": 1.86, "RPBE": 0.96}, {"member": "Co"}, {"member": "Cu", "r²SCAN": 2.73, "PBEsol": 2.87, "RPBE": 1.88}, {"member": "Ir", "r²SCAN": 4.51, "PBEsol": 4.79, "RPBE": 3.64}, {"member": "Ni"}, {"member": "Pd"}, {"member": "Pt"}, {"member": "Rh", "r²SCAN": 3.84, "PBEsol": 4.15, "RPBE": 2.99}]}, {"quantity": "the excess volume, in Å³/Å²", "methods_and_checks": [{"for": ["Ag", "Al", "Au", "Cu", "Ir", "Rh"], "about": "DFT at 0 K in the DFT code, on the lowest form that a search with potentials found, but for any that was set aside. r²SCAN relaxed it, and PBEsol and RPBE are single points, scaled to their own bulk volumes. The parted faces keep the boundary's repeat, with no larger reconstruction, and may keep part of the boundary. This sort missed its lab check, of clean boundaries in metals. The median of three of our higher-energy boundaries stood for a polycrystal. The energies were measured hot, and ours are at 0 K. Works of separation are unchecked."}, {"for": ["Co", "Ni", "Pd", "Pt"], "about": "DFT at 0 K in the DFT code, on the lowest form that a search with potentials found, but for any that was set aside. The parted faces keep the boundary's repeat, with no larger reconstruction, and may keep part of the boundary. This sort missed its lab check, of clean boundaries in metals. The median of three of our higher-energy boundaries stood for a polycrystal. The energies were measured hot, and ours are at 0 K. Works of separation are unchecked."}], "members": [{"member": "Ag", "r²SCAN": 0.28}, {"member": "Al", "r²SCAN": 0.47}, {"member": "Au", "r²SCAN": 0.35}, {"member": "Co"}, {"member": "Cu", "r²SCAN": 0.22}, {"member": "Ir", "r²SCAN": 0.33}, {"member": "Ni"}, {"member": "Pd"}, {"member": "Pt"}, {"member": "Rh", "r²SCAN": 0.28}]}]}